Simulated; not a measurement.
{"property": "migration barrier, by several methods", "host": "Al2O3", "host_structure": "θ-phase", "defect": "interstitial Na", "charge": 1, "unpaired_electrons": 0, "definition": "The highest point of the lowest path that was found on which the guest can travel without end in at least one direction, counted from the defect's lowest form (a form is a relaxed local minimum), at a fixed charge and spin. As for diffusion in equilibrium, the path needn't pass through that form, though a guest that starts there has to get out of it first. The guest may take a host atom's site while that atom stays beside it (within 3.3 Å for the lowest form, unless the path has a lower one, and about 4.7 Å on the way, or 0.3 Å more in the larger cell). It leaves out the energy to form the defect, and any trapping at others. That path is r²SCAN's, for travel along [0 1 0]. Only this charge was tried. It needn't be the stable one at a given Fermi level.", "in_every_method": "The structures are r²SCAN's, in fixed supercells on the host's r²SCAN lattice, and the other methods' values are at those. A method shares the doubts of those that it builds on. There is no zero-point, thermal or spin–orbit term, and the two functionals have no added dispersion term. The values are for supercells with no spin polarisation, and a state with opposite moments on two parts of the defect can be lower. A charged cell has a uniform background, and no correction, which would nearly cancel in a barrier.", "check_against_measurements": "The only measured barriers of interstitials in oxides were of H, Li and He in TiO₂, SnO₂ and In₂O₃. The methods agreed far better with each other than with those. The search can miss a lower form or path, which no later method would mend, and a measured barrier can include trapping or be along a harder direction.", "methods": [{"method": "r²SCAN", "program": "dft", "how": "Plane-wave PAW DFT, on the host's r²SCAN lattice, with the supercell fixed and all atoms free. Forms were relaxed from many starts and joined by climbing-image elastic bands, in r²SCAN at 420 eV, in 100 sites with one mean-value k-point. The search then went on from its low forms and hops in 240 sites with the Γ point. In all it took 121 relaxations and 89 bands in r²SCAN. r²SCAN's barrier is from single points on the deciding structures, at 520 eV with one mean-value k-point. Those runs were made earlier, and aren't among the times below.", "known_error": "It missed 5 measured barriers in oxides by 0.42 eV on average (at worst 1.16 too low).", "barrier_eV": 0.37}, {"method": "HSE06", "program": "dft", "how": "r²SCAN's value, plus the change from r²SCAN to HSE06 in self-consistent single points, in 100 sites at 520 eV with one mean-value k-point.", "known_error": "It missed 5 measured barriers in oxides by 0.44 eV on average (at worst 1.17 too low).", "barrier_eV": 0.34}, {"method": "RPA+ on r²SCAN's orbitals", "program": "dft", "how": "r²SCAN's value, plus the change from r²SCAN to exact exchange with random-phase correlation and a local short-range correction, evaluated once on r²SCAN's orbitals. That is for the whole cell of 100 sites at 500 eV, without the cores' correlation, at the one k-point (½, ½, 0).", "known_error": "It missed 5 measured barriers in oxides by 0.47 eV on average (at worst 1.16 too low). Another k-point moved its change by up to 0.24 eV in a test with a small gap, and by 0.03 or less in four others.", "barrier_eV": 0.4, "each_run_with_its_scf": ["9.9 minutes on 32 vCPUs, with 18 GiB", "9.3 minutes on 32 vCPUs, with 18 GiB"]}, {"method": "RPA+ on HSE06's orbitals", "program": "dft", "how": "HSE06's value, plus the change from HSE06 to exact exchange with random-phase correlation and a local short-range correction, evaluated once on HSE06's orbitals. That is for the whole cell of 100 sites at 500 eV, without the cores' correlation, at the one k-point (½, ½, 0).", "known_error": "It missed 5 measured barriers in oxides by 0.47 eV on average (at worst 1.16 too low). Other k-points moved its change by up to 0.05 eV in five hops in Si and Ge.", "barrier_eV": 0.4, "each_run_with_its_scf": ["11.0 minutes on 32 vCPUs, with 28 GiB", "11.1 minutes on 32 vCPUs, with 28 GiB"]}, {"method": "CCSD(T) embedded in RPA+", "program": "dft", "how": "The value in RPA+ on HSE06's orbitals, plus the change when coupled cluster with singles, doubles and perturbative triples replaces it for 64 electrons on and around 1 Na, 7 O and 4 Al, in the same cell and at the same k-point. It keeps about 8 to 11 virtual natural orbitals for each occupied one, with an MP2 correction for more. The rest of the crystal stays in RPA+.", "known_error": "It missed 5 measured barriers in oxides by 0.46 eV on average (at worst 1.13 too low). A larger region or more virtual orbitals moved it by up to 0.03 eV in five simple closed-shell hops.", "barrier_eV": 0.4, "each_run_with_its_scf_and_rpa": ["37.3 minutes on 32 vCPUs, with 38 GiB", "43.7 minutes on 32 vCPUs, with 39 GiB"]}], "warnings_in_those_runs": {"correlation_precision": "With these settings, the correlated method runs partly below double precision."}, "structures": {"about": "r²SCAN's places in the smaller cell, in Å, of the atoms near the change, at the minimum and then at the saddle, where like atoms are paired by nearness. The saddle needn't lie beside the minimum, so the arrows needn't show a single hop, and an atom's periodic image may be nearer to the guest than the place that is shown. A star marks CCSD(T)'s region.", "unit_cell_ang": [[11.807, 0.0, 0.0], [0.0, 2.909, 0.0], [-1.365, 0.0, 5.451]], "supercell_ang": [[4.539, -7.273, 5.451], [-4.539, -7.273, -5.451], [2.729, 0.0, -10.903]], "atoms": ["Na* 0.00 0.00 0.00 → -0.09 0.18 -0.17", "O* -4.45 1.47 -0.22 → -4.15 1.48 -0.23", "Al* -1.56 1.56 -0.80 → -2.01 1.53 -0.59", "O* -2.37 3.03 -1.06 → -2.38 3.09 -1.13", "O* -2.34 0.00 -1.04 → -2.34 -0.10 -1.08", "Al* -4.07 1.47 1.50 → -4.06 1.47 1.55", "O* -1.11 1.48 0.93 → -1.20 1.48 0.97", "O* -0.07 1.42 -1.86 → -0.07 1.44 -1.93", "Al* -4.18 0.00 -1.35 → -4.17 -0.06 -1.40", "Al* -4.19 2.95 -1.37 → -4.19 3.01 -1.42", "O* 1.91 0.00 -0.16 → 1.83 -0.01 -0.17", "O* -1.11 -1.48 0.93 → -1.05 -1.44 0.92", "O -0.07 -1.42 -1.86 → -0.06 -1.44 -1.88", "Al -1.56 -1.56 -0.80 → -1.49 -1.60 -0.79", "O -3.98 1.47 -2.70 → -3.97 1.46 -2.72", "Al -1.39 0.00 2.19 → -1.37 -0.01 2.20", "Al 2.09 0.00 1.61 → 2.03 0.00 1.59", "Al 1.92 1.49 -1.36 → 1.87 1.50 -1.39", "O 0.57 0.00 2.63 → 0.56 0.02 2.65", "O -3.14 2.93 1.79 → -3.15 2.95 1.80", "O -3.18 0.00 1.81 → -3.17 -0.02 1.81", "O -5.96 0.00 -1.98 → -5.96 0.02 -1.96", "O -5.96 2.93 -2.00 → -5.96 2.92 -1.98", "Al 1.92 -1.49 -1.36 → 1.88 -1.48 -1.36", "Al -1.35 4.41 -0.73 → -1.32 4.41 -0.74", "O -4.51 4.39 -0.22 → -4.51 4.40 -0.23", "O -4.45 -1.47 -0.22 → -4.46 -1.48 -0.22", "O -6.80 2.93 1.01 → -6.79 2.92 0.99", "O -6.85 0.00 1.00 → -6.83 0.01 0.98", "Al 0.09 0.00 -3.27 → 0.08 0.03 -3.28", "O -5.33 1.46 2.78 → -5.34 1.46 2.77", "O -1.72 2.89 -3.63 → -1.73 2.90 -3.66", "Al -1.30 2.92 2.09 → -1.31 2.93 2.13", "O 1.52 2.88 -0.18 → 1.51 2.89 -0.19", "Al -7.20 2.95 -0.70 → -7.23 2.94 -0.71", "Al -7.24 0.00 -0.71 → -7.27 0.00 -0.72", "O -1.74 0.00 -3.63 → -1.75 -0.01 -3.66", "O 1.95 0.00 -2.68 → 1.95 -0.01 -2.69", "O 1.52 -2.88 -0.18 → 1.50 -2.89 -0.19", "Al 0.12 2.90 -3.30 → 0.09 2.87 -3.27"]}, "run_times": ["r²SCAN single point, in the DFT code, 2 runs (101 atoms): 10 to 11 s each on 16 vCPUs (AMD EPYC).", "HSE06 single point, in the DFT code, 2 runs (101 atoms): 36 to 39 s each on 16 vCPUs (AMD EPYC).", "RPA+ single point on r²SCAN's orbitals, in the DFT code, 2 runs (101 atoms): 561 to 598 s each on 32 vCPUs (AMD EPYC).", "RPA+ single point on HSE06's orbitals, in the DFT code, 2 runs (101 atoms): 659 to 669 s each on 32 vCPUs (AMD EPYC).", "CCSD(T) within RPA+ single point on HSE06's orbitals, in the DFT code, 2 runs (101 atoms): 2,239 to 2,624 s each on 32 vCPUs (AMD EPYC)."]}